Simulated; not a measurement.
{"formula": "Tl2ZnI4", "space_group": "P2_1", "property": "spin–orbit splittings at the band edges", "method": {"name": "r²SCAN with spin–orbit coupling", "program": "dft", "known_error": "In our tests on 11 semiconductors with no atom heavier than tellurium, r²SCAN's split-off energies were typically 5% under the measured ones (in Carrier and Wei, arXiv:cond-mat/0403409), while its gaps are usually too narrow, and its spin splittings have had only one test against measurement (Sakano et al., arXiv:1205.3005)."}, "notes": ["The bands, and so the gap, were made self-consistent with spin–orbit coupling, with no atom moved.", "Coordinates of k are in the reciprocal axes of the conventional cell.", "The remaining notes are on the crystal's structure and ground state.", "Without spin–orbit coupling, the gap in r²SCAN+rVV10 of a halide of Tl or Pb is typically about 10% too narrow.", "With spin–orbit coupling a gap in r²SCAN+rVV10 is usually too narrow, so it needn't be nearer the real one than the gap without."], "structure": {"cell": {"a": 7.706, "b": 8.009, "c": 9.214, "beta": 107.61}, "sites": [["Tl", "2a", 0.2321, 0, 0.0566], ["Tl", "2a", 0.2506, 0.9899, 0.5647], ["Zn", "2a", 0.2159, 0.5452, 0.8005], ["I", "2a", 0.0243, 0.2712, 0.7487], ["I", "2a", 0.0345, 0.2799, 0.2679], ["I", "2a", 0.4044, 0.576, 0.0864], ["I", "2a", 0.4123, 0.5689, 0.615]], "relaxed_in": "r²SCAN+rVV10", "starting_structure": "a measured one from the Crystallography Open Database"}, "values": {"r²SCAN_gap_without_the_coupling_eV": 3.15, "r²SCAN_gap_with_the_coupling_eV": 2.6, "valence_top_at": "near k = (0.16, 0, 0.4)", "conduction_bottom_at": "near k = (0.15, 0, −0.08)", "valence_spin_splitting_meV": 130, "conduction_spin_splitting_meV": 75, "conduction_spin_splitting_coefficient_α_eV_Å": 0.71}, "ground_state": {"method": "r²SCAN+rVV10", "program": "dft", "energy_above_hull_meV_per_atom": 1, "magnetic_order": "none"}, "notes_on_the_results": {"notes": ["Without the coupling, neither edge is a threefold level that lies clear of the other bands, so no split-off energy is given.", "Spins at the valence edge: the band's two branches lie 132 meV apart. The edge lies 0.132 Å⁻¹ from the zone-boundary point k = (0, 0, 0.5), where time reversal makes them meet, and 72 meV higher than the band there. The mean of the two branches is higher at the edge too, and without the coupling the edge already lies 0.16 Å⁻¹ from that point. So it has been moved by something besides the splitting, and no linear coefficient describes it. Close to that point the band's branches part by 2αk, with α of 0.83 eV Å roughly along [1 0 0], 0.17 along [0 1 0], and next to nothing at right angles to both, which doesn't count as the edge's.", "Spins at the conduction edge: the band's two branches lie 75 meV apart. The edge lies 0.121 Å⁻¹ from Γ, where time reversal makes them meet, and 22 meV lower than the band there. Near Γ they part by 2αk, with a linear coefficient α of 0.71 eV Å roughly along [3 0 2], 0.14 along [0 1 0], and next to nothing at right angles to both. The edge's offset is partly in a direction with less splitting, and parts the levels only as 0.056 Å⁻¹ would at the largest α. The spins keep mostly to one axis, along [1 0 −1]. Their component along it makes up 94% of their squared length, with each direction of k weighted by its splitting squared. Rashba's pattern makes up 48% of the spins' squared length, with the same weights."]}, "run_times": {"this_property": ["r²SCAN single point, 2 runs (14 atoms): 23 s (3×3×3 k-mesh) and 72 s (72 k-points) on 4 vCPUs (AMD EPYC).", "r²SCAN single point with band energies, 2 runs (14 atoms, 3×3×3 k-mesh): 23 s (bands at 50 k-points) and 26 s (bands at 56 k-points) on 16 vCPUs (AMD EPYC).", "r²SCAN single point with band energies (14 atoms, 3×3×3 k-mesh, bands at 15 k-points): 38 s on 4 vCPUs (AMD EPYC).", "r²SCAN+SOC single point with band energies (14 atoms, 3×3×3 k-mesh, with a search for the band edges over many further k-points): 2.5 min on 16 vCPUs (AMD EPYC).", "Together these used 61 vCPU-minutes."]}}